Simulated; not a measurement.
{"formula": "IrSb3", "space_group": "Im-3", "property": "the band gap in LAK, TASK, mTASK or HLE17, semilocal stand-ins for a hybrid", "method": {"name": "a meta-GGA made for gaps, starting from the crystal as relaxed in r²SCAN", "program": "VASP 6.6.1", "settings": {"functional": "mTASK"}, "run_in": "mTASK", "in_general": "Each meta-GGA is self-consistent on the ground state's structure and magnetic order, without spin–orbit coupling. Against measured gaps, our mean signed errors for s–p semiconductors and for insulators over 4.5 eV were: TASK +0.1 and −0.5 eV, mTASK +0.4 and +0.5, LAK −0.2 and −2.4, HLE17 −0.3 and −1.7, and r²SCAN −0.6 and −2.5. All were low for oxides with empty d shells, and TASK averaged −0.7 in oxides and fluorides. VASP gives the levels, and our own scripts find the band edges. Any check in GPAW calls Libxc through a wrapper of our own for LAK and HLE17, and makes some of its PAW files afresh."}, "values": {"band_gap_in_mTASK_in_eV": 0.46, "excess_of_the_least_direct_gap_over_the_band_gap_in_mTASK_in_eV": 0}, "structure": {"cell": {"a": 9.327}, "sites": [["Ir", "8c", 0.25, 0.25, 0.25], ["Sb", "24g", 0, 0.1534, 0.3397]], "relaxed_in": "r²SCAN", "starting_structure": "a measured one from the Crystallography Open Database"}, "notes_on_the_results": {"notes": ["Band gap in mTASK, by VASP, on the structure that r²SCAN gave: 0.46 eV, direct, at Γ.", "Band gap in r²SCAN itself, by our DFT code in the ground state: 0.36 eV, direct, at Γ."]}, "run_times": {"this_calculation": ["VASP, mTASK ground state and band-edge search (16 atoms, 4×4×4 k-mesh): 4.2 min on 16 vCPUs (AMD EPYC)."]}}